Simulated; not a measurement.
{"material": "amorphous SiO₂/largely crystalline HfO₂ with an oxide layer of 50% Lu and 50% Yb", "family": "dipole layers between amorphous silica and largely crystalline hafnia", "design": {"dopant": "Lu", "codopant": "Yb", "share": 50}, "added_cations_1e14_per_cm2": {"Lu": 3.63, "Yb": 3.63}, "method": "Learned potentials made this structure. NEP89 quenched the two films, and PET-MAD relaxed them, and then, with every mass set to 25 u, melted the middle of the stack at 5000 K, held it at 3200 K for 4.5 ps, cooled it to 1400 K in 9 ps and then to 100 K, and relaxed it. r²SCAN in VASP at 420 eV (PAW, Γ point, dipole correction) then relaxed it for up to 12 steps, towards 0.12 eV/Å. Atoms tagged 0 stayed where the potentials put them, and those tagged 2 moved as one body. A threshold shift is the vacuum step of a blank, which is the same stack with a layer of HfO₂, less this stack's. The learned potential is poor for open 4f shells, so it melted Lu in place of Yb, and only the DFT relaxation tells the two apart. There Yb is trivalent, with its 4f electrons held in the core, so their levels are left out of the gap. Our DFT code has no PAW file of Eu, Gd or Yb with 4f in the core, so VASP calculated these cells. The undoped ones are our DFT code's.", "check_against_measurements": "This method missed its check: for six elements, differences between mean shifts were 0.32 V off, where 0.25 was allowed and predicting no change gives 0.44. That supports a large change's direction, and not its size. The other quantities are unchecked. No measured shift was compared for Lu. No measured shift was compared for Yb.", "limits": "There is no silicon channel, gate metal or fixed charge, and the layer was put at the interface by hand. The potentials have no explicit long-range electrostatics. PET-MAD's energies favour large dipoles more than r²SCAN's do, so it probably exaggerates differences between layers. The slab's free faces can set its gap. The melt's height is fixed by an assumed volume for each oxide, which the added thickness mostly repeats.", "note": "This is one small glass. Its step scatters from glass to glass by 0.6 to 1.2 V, depending on the layer, so only the mean of many is a prediction. A state's shares are of its weight inside VASP's PAW spheres, and another division would give other shares.", "zero_of_the_shifts": "The blank only adds HfO₂ to HfO₂, which should shift nothing, yet its vacuum step lies 0.26 ± 0.05 V from that of the stack with no layer, for an unknown cause. So the zero of these shifts is unsure by about that much, and those from the blank were mostly more negative than the measured ones.", "threshold_shift_of_all_cells_V": {"mean": -0.288, "standard_error": 0.083, "cells": 128, "mean_from_the_stack_with_no_layer": -0.023}, "r2SCAN": {"vacuum_step_hafnia_less_silica_eV": 0.218, "slab_gap_eV": 3.54, "highest_filled_state_shares": {"Si": 0.0, "O": 0.94, "Hf": 0.06, "Yb": 0.0, "Lu": 0.0}, "lowest_empty_state_shares": {"Si": 0.14, "O": 0.39, "Hf": 0.12, "Yb": 0.13, "Lu": 0.22}, "threshold_shift_V": -2.24, "largest_force_left_eV_per_angstrom": 0.196, "dopants": {"Lu": {"effective_coordination_number": 5.12, "oxygen_bond_angstrom": 2.188, "share_of_its_oxygens_on_Si": 0.57, "share_of_its_oxygens_on_Hf": 0.57}, "Yb": {"effective_coordination_number": 4.71, "oxygen_bond_angstrom": 2.185, "share_of_its_oxygens_on_Si": 0.4, "share_of_its_oxygens_on_Hf": 0.65}}, "Si_O_Si_bridges": 40, "oxygens_on_one_Si": 16, "O_O_bonds": 0}, "structure_from_the_learned_potentials": {"cell_angstrom": [10.5, 10.5, 29.0], "elements": "Si O Si O Si O Si Si O O O Si O Si O O O Si O O O O Si O Si O O O O Si O O O O O O Si Si Si Si Si O O O O O Si O O O O O O O O O Si O O O Si Si O O O Si O Si O O Si Si O O Hf Hf O O Hf O Hf O O O O Hf Hf O Hf O Hf O O Hf O O O O O Hf O Hf O O O O Hf O O O O Hf O O Hf O O Hf Hf O O Hf O Hf Hf O Hf O O O Hf O O O Hf O O O O O O Hf Hf O O Yb O O O Lu Lu O O Lu Lu O O O O O O Yb Yb Yb", "tags": "01010000111111011111110110011001001011101000011110000010000101001101001012122112212112211222111221112121111122121111221112221212122122122212122211111111111111111111", "positions_angstrom": [[3.743, 9.258, 7.165], [4.438, 1.674, 11.849], [0.996, 9.025, 6.323], [0.35, 2.127, 14.591], [5.669, 6.847, 7.331], [3.729, 0.395, 7.378], [1.188, 6.043, 6.004], [9.689, 3.949, 5.772], [1.516, 7.415, 10.163], [0.947, 7.711, 12.781], [7.458, 7.76, 16.014], [8.742, 1.521, 9.155], [3.393, 7.071, 12.077], [0.967, 3.972, 11.138], [6.398, 7.084, 8.756], [8.481, 4.616, 12.083], [6.241, 6.25, 14.164], [7.934, 3.735, 10.905], [0.331, 4.513, 9.758], [9.161, 0.602, 10.389], [6.903, 2.576, 11.37], [10.486, 3.047, 12.086], [3.985, 4.706, 6.125], [0.175, 0.474, 12.445], [1.844, 2.785, 14.957], [5.349, 4.508, 5.199], [6.988, 3.467, 7.033], [8.796, 3.028, 9.741], [5.847, 0.63, 14.75], [10.188, 5.199, 8.438], [9.614, 4.097, 7.4], [2.474, 2.928, 13.478], [8.946, 6.193, 8.722], [3.477, 3.138, 6.364], [1.427, 5.328, 11.895], [4.702, 2.614, 8.445], [6.118, 6.965, 15.668], [8.172, 8.368, 11.831], [3.349, 2.822, 12.146], [4.295, 1.884, 7.061], [10.121, 1.84, 13.119], [2.595, 9.152, 6.015], [4.532, 5.652, 7.375], [8.241, 4.316, 5.067], [0.747, 9.041, 7.934], [2.261, 2.985, 10.905], [1.864, 6.909, 11.69], [4.258, 4.179, 11.925], [9.597, 8.82, 11.199], [8.18, 1.117, 6.029], [0.695, 7.567, 5.656], [9.844, 1.242, 8.038], [0.072, 10.287, 5.835], [0.232, 5.026, 5.186], [1.253, 9.98, 10.225], [2.716, 5.594, 5.6], [6.854, 4.629, 5.882], [5.634, 1.477, 6.248], [7.288, 1.22, 8.44], [5.004, 8.178, 15.672], [9.772, 1.103, 6.387], [10.368, 10.222, 11.035], [5.046, 8.304, 6.828], [3.22, 8.6, 8.558], [6.963, 4.797, 9.992], [7.542, 6.318, 9.566], [6.85, 6.189, 6.391], [1.71, 8.738, 9.226], [0.929, 5.877, 7.615], [10.278, 2.436, 5.588], [10.206, 7.631, 13.791], [7.044, 1.832, 6.943], [1.735, 7.802, 19.86], [3.148, 3.046, 21.92], [10.403, 8.73, 16.672], [1.899, 6.538, 23.507], [6.002, 4.792, 23.93], [2.992, 6.065, 17.813], [1.003, 9.594, 20.067], [0.752, 4.788, 23.933], [1.9, 3.04, 23.507], [3.923, 8.353, 18.145], [8.397, 3.039, 21.921], [2.557, 0.012, 19.22], [8.701, 7.469, 13.105], [9.811, 8.288, 22.402], [7.149, 3.04, 23.507], [8.828, 4.239, 15.686], [10.223, 3.011, 19.291], [0.755, 8.288, 23.927], [4.562, 8.292, 22.402], [5.676, 10.042, 22.117], [9.666, 7.111, 17.64], [3.056, 7.864, 16.462], [8.598, 1.725, 13.724], [0.754, 1.29, 23.93], [8.396, 6.543, 21.92], [1.659, 4.169, 15.814], [7.196, 9.558, 12.209], [3.443, 6.874, 19.684], [3.195, 4.793, 23.879], [3.615, 3.042, 19.71], [0.425, 6.536, 22.117], [1.153, 7.132, 16.239], [3.427, 6.24, 15.152], [9.674, 8.41, 20.251], [0.048, 5.434, 16.407], [10.019, 4.765, 20.35], [0.427, 3.04, 22.116], [3.146, 10.039, 21.919], [6.631, 9.842, 18.653], [9.812, 4.788, 22.404], [4.629, 1.378, 20.194], [1.784, 2.797, 19.032], [8.874, 1.955, 15.998], [7.451, 5.817, 19.118], [8.446, 1.294, 23.878], [1.898, 10.038, 23.504], [4.662, 10.025, 19.202], [10.156, 1.146, 20.254], [8.323, 2.405, 18.682], [9.812, 1.291, 22.403], [6.004, 1.29, 23.932], [7.148, 6.541, 23.506], [4.999, 1.954, 16.026], [3.196, 8.29, 23.877], [9.172, 6.448, 19.568], [3.196, 1.292, 23.872], [9.716, 4.637, 18.022], [8.443, 4.791, 23.875], [4.562, 4.791, 22.403], [4.412, 3.238, 17.772], [8.447, 8.291, 23.879], [8.396, 10.042, 21.921], [3.899, 4.815, 16.52], [5.675, 3.041, 22.118], [3.146, 6.541, 21.92], [6.004, 8.293, 23.93], [4.655, 8.315, 20.37], [0.423, 10.039, 22.117], [0.038, 9.975, 18.295], [4.564, 1.29, 22.401], [7.15, 10.04, 23.508], [5.675, 6.542, 22.116], [6.942, 2.476, 16.393], [6.508, 0.921, 12.792], [5.785, 5.683, 16.67], [8.565, 0.055, 16.627], [10.117, 6.153, 14.508], [8.204, 5.397, 13.944], [5.227, 3.252, 10.229], [1.832, 9.503, 16.425], [4.591, 3.686, 14.987], [6.51, 9.699, 16.462], [7.496, 4.271, 17.728], [7.6, 7.19, 10.898], [2.778, 1.788, 15.795], [10.08, 8.91, 14.723], [4.142, 4.901, 20.176], [4.664, 0.39, 17.277], [10.462, 2.097, 17.227], [8.522, 0.228, 19.092], [4.322, 5.747, 13.349], [1.771, 0.893, 17.492]]}, "structure_after_r2SCAN": {"cell_angstrom": [10.5, 10.5, 29.0], "elements": "Si O Si O Si O Si Si O O O Si O Si O O O Si O O O O Si O Si O O O O Si O O O O O O Si Si Si Si Si O O O O O Si O O O O O O O O O Si O O O Si Si O O O Si O Si O O Si Si O O Hf Hf O O Hf O Hf O O O O Hf Hf O Hf O Hf O O Hf O O O O O Hf O Hf O O O O Hf O O O O Hf O O Hf O O Hf Hf O O Hf O Hf Hf O Hf O O O Hf O O O Hf O O O O O O Hf Hf O O Yb O O O Lu Lu O O Lu Lu O O O O O O Yb Yb Yb", "tags": "01010000111111011111110110011001001011101000011110000010000101001101001012122112212112211222111221112121111122121111221112221212122122122212122211111111111111111111", "positions_angstrom": [[3.743, 9.258, 7.165], [4.496, 1.749, 11.845], [0.996, 9.025, 6.323], [0.513, 2.253, 14.596], [5.669, 6.847, 7.331], [3.729, 0.395, 7.378], [1.188, 6.043, 6.004], [9.689, 3.949, 5.772], [1.573, 7.455, 10.178], [1.085, 7.836, 12.749], [7.711, 7.881, 15.968], [8.752, 1.566, 9.162], [3.489, 7.0, 12.083], [0.991, 4.027, 11.146], [6.398, 7.084, 8.756], [8.566, 4.728, 12.079], [6.458, 6.355, 14.134], [7.991, 3.813, 10.94], [0.338, 4.511, 9.748], [9.231, 0.716, 10.423], [6.997, 2.643, 11.444], [10.516, 3.102, 12.088], [3.985, 4.706, 6.125], [0.294, 0.554, 12.452], [2.005, 2.935, 14.96], [5.349, 4.508, 5.199], [6.988, 3.467, 7.033], [8.755, 3.092, 9.704], [6.105, 0.716, 14.812], [10.188, 5.199, 8.438], [9.614, 4.097, 7.4], [2.596, 3.164, 13.467], [8.946, 6.193, 8.722], [3.477, 3.138, 6.364], [1.395, 5.402, 11.888], [4.702, 2.614, 8.445], [6.361, 7.094, 15.632], [8.287, 8.435, 11.819], [3.419, 2.924, 12.117], [4.295, 1.884, 7.061], [10.224, 1.908, 13.164], [2.595, 9.152, 6.015], [4.532, 5.652, 7.375], [8.241, 4.316, 5.067], [0.747, 9.041, 7.934], [2.295, 3.057, 10.907], [1.955, 6.939, 11.698], [4.365, 4.243, 11.814], [9.685, 8.91, 11.147], [8.18, 1.117, 6.029], [0.695, 7.567, 5.656], [9.844, 1.242, 8.038], [0.072, 10.287, 5.835], [0.232, 5.026, 5.186], [1.314, 10.056, 10.191], [2.716, 5.594, 5.6], [6.854, 4.629, 5.882], [5.634, 1.477, 6.248], [7.288, 1.22, 8.44], [5.274, 8.326, 15.673], [9.772, 1.103, 6.387], [10.453, 10.319, 11.041], [5.046, 8.304, 6.828], [3.22, 8.6, 8.558], [6.975, 4.854, 10.05], [7.556, 6.357, 9.587], [6.85, 6.189, 6.391], [1.722, 8.768, 9.238], [0.929, 5.877, 7.615], [10.278, 2.436, 5.588], [10.368, 7.771, 13.784], [7.044, 1.832, 6.943], [2.184, 7.961, 19.851], [3.637, 3.188, 21.854], [10.728, 8.877, 16.658], [2.388, 6.68, 23.44], [6.491, 4.935, 23.864], [3.345, 6.228, 17.803], [1.406, 9.709, 20.017], [1.242, 4.931, 23.866], [2.389, 3.182, 23.44], [4.261, 8.523, 18.123], [8.886, 3.182, 21.854], [2.928, 0.189, 19.222], [8.865, 7.569, 13.091], [10.3, 8.43, 22.336], [7.638, 3.183, 23.441], [9.03, 4.402, 15.725], [10.618, 3.157, 19.219], [1.244, 8.431, 23.86], [5.051, 8.434, 22.336], [6.166, 10.184, 22.05], [9.946, 7.281, 17.632], [3.358, 7.995, 16.466], [8.715, 1.777, 13.752], [1.244, 1.433, 23.863], [8.885, 6.686, 21.854], [1.869, 4.331, 15.808], [7.311, 9.624, 12.209], [3.882, 7.015, 19.655], [3.685, 4.936, 23.812], [3.98, 3.184, 19.707], [0.914, 6.679, 22.05], [1.444, 7.261, 16.258], [3.714, 6.375, 15.151], [10.087, 8.547, 20.196], [0.286, 5.615, 16.4], [10.462, 4.917, 20.29], [0.916, 3.183, 22.05], [3.635, 10.182, 21.852], [6.96, 10.03, 18.622], [10.301, 4.931, 22.337], [5.04, 1.541, 20.149], [2.141, 2.975, 19.043], [9.137, 2.081, 16.232], [7.79, 5.91, 19.127], [8.936, 1.436, 23.812], [2.387, 10.181, 23.437], [5.003, 10.174, 19.206], [10.503, 1.329, 20.193], [8.744, 2.482, 18.403], [10.301, 1.433, 22.336], [6.493, 1.433, 23.866], [7.637, 6.684, 23.439], [5.254, 2.092, 16.029], [3.686, 8.433, 23.811], [9.508, 6.559, 19.564], [3.685, 1.435, 23.805], [9.998, 4.793, 18.006], [8.932, 4.934, 23.809], [5.051, 4.934, 22.337], [4.664, 3.366, 17.715], [8.936, 8.433, 23.812], [8.885, 10.184, 21.855], [4.15, 4.943, 16.506], [6.165, 3.183, 22.052], [3.636, 6.683, 21.854], [6.494, 8.436, 23.863], [5.115, 8.44, 20.308], [0.912, 10.182, 22.05], [0.427, 10.112, 18.269], [5.053, 1.433, 22.334], [7.639, 10.183, 23.441], [6.164, 6.685, 22.049], [7.151, 2.625, 16.425], [6.721, 0.99, 12.865], [6.058, 5.805, 16.648], [8.885, 0.157, 16.671], [10.298, 6.308, 14.525], [8.415, 5.505, 13.963], [5.316, 3.171, 10.242], [2.15, 9.63, 16.385], [4.832, 3.836, 14.936], [6.801, 9.829, 16.478], [7.766, 4.456, 17.669], [7.672, 7.281, 10.879], [3.022, 1.949, 15.72], [10.294, 9.041, 14.73], [4.577, 5.028, 20.114], [4.936, 0.545, 17.276], [10.899, 2.247, 17.213], [8.903, 0.264, 19.119], [4.535, 5.724, 13.363], [2.169, 1.007, 17.46]]}, "run_times": ["melt and quench of 2 cells with the learned potential PET-MAD, 64 runs (164 atoms): 2,031 to 5,452 s each on 4 vCPUs (AMD EPYC, Intel Xeon).", "r²SCAN relaxation in VASP, 128 runs (164 atoms): 2,058 to 8,592 s each on 16 vCPUs (AMD EPYC, Intel Xeon).", "HSE06 single point in VASP, 4 runs (164 atoms): 1,301 to 2,022 s each on 16 vCPUs (AMD EPYC, Intel Xeon)."]}